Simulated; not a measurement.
{"formula": "ScZr2Ti", "space_group": "Pmmn", "property": "altermagnetism and spin splitting", "method": {"name": "r²SCAN", "program": "dft", "known_error": "Its classing of a given order agreed with a second analysis for all 137 antiferromagnets in our tests, so it is as sure as the calculated order and structure."}, "notes": ["In the calculated order, spins are opposed in all of the Sc–Sc pairs at 3.08 Å and in all of the Ti–Ti pairs at 3.08 Å. The real crystal's pattern can be another."], "caution": "The crystal's structure or ground state is in some doubt; see the notes after the results.", "structure": {"origin_choice": 2, "cell": {"a": 3.083, "b": 4.902, "c": 11.696}, "sites": [["Sc", "2a", 0.25, 0.25, 0.0677], ["Zr", "2a", 0.25, 0.25, 0.3267], ["Zr", "2a", 0.25, 0.25, 0.7903], ["Ti", "2b", 0.25, 0.75, 0.4522]], "relaxed_in": "r²SCAN", "starting_structure": "a calculated one from the Alexandria database"}, "values": {"is_altermagnet": false, "largest_spin_moment_within_a_sphere_μB": 0.19}, "ground_state": {"method": "r²SCAN", "program": "dft", "energy_above_hull_meV_per_atom": 100, "magnetic_order": "antiferromagnetic", "kind_of_order_is_decided_in_this_method": false}, "notes_on_the_results": {"notes": ["It isn't an altermagnet, since a translation takes one spin's atoms to the other's, which makes the two spins' bands the same at every k-point. None of the orders that were searched is one.", "The remaining notes are on the crystal's structure and ground state.", "The magnetic order is undecided, since the lowest states are too close to rank with confidence. DFT often gives a metal weak moments that the real one lacks, so this one's may not be real.", "In its magnetic order, a distortion shifts atoms by up to 0.01 Å, which is averaged out in the structure that is given."]}}